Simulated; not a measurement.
{"material": "amorphous SiO₂/largely crystalline HfO₂ with an oxide layer of 75% In and 25% Sr", "family": "dipole layers between amorphous silica and largely crystalline hafnia", "design": {"dopant": "In", "codopant": "Sr", "share": 25}, "added_cations_1e14_per_cm2": {"In": 5.44, "Sr": 1.81}, "method": "Learned potentials made this structure. NEP89 quenched the two films, and PET-MAD relaxed them, and then, with every mass set to 25 u, melted the middle of the stack at 5000 K, held it at 3200 K for 4.5 ps, cooled it to 1400 K in 9 ps and then to 100 K, and relaxed it. r²SCAN at 500 eV (PAW, Γ point, dipole correction) then relaxed it for up to 12 steps, towards 0.12 eV/Å. Atoms tagged 0 stayed where the potentials put them, and those tagged 2 moved as one body. The undoped stacks' and crystalline oxides' values were calculated beforehand in the DFT code, with the same PAW files. A threshold shift is the vacuum step of a blank, which is the same stack with a layer of HfO₂, less this stack's.", "check_against_measurements": "This method missed its check: for six elements, differences between mean shifts were 0.32 V off, where 0.25 was allowed and predicting no change gives 0.44. That supports a large change's direction, and not its size. The other quantities are unchecked. No measured shift was compared for In. Measured with Sr alone, in other stacks: the most negative of five caps of unknown dose (Kirsch et al., Applied Physics Letters, 2008), whose shifts were 0.25 to 0.6 V in size (Sivasubramani et al., VLSI Symposium 2007).", "limits": "There is no silicon channel, gate metal or fixed charge, and the layer was put at the interface by hand. The potentials have no explicit long-range electrostatics. PET-MAD's energies favour large dipoles more than r²SCAN's do, so it probably exaggerates differences between layers. The slab's free faces can set its gap. The melt's height is fixed by an assumed volume for each oxide, which the added thickness mostly repeats.", "note": "This is one small glass. Its step scatters from glass to glass by 0.6 to 1.2 V, depending on the layer, so only the mean of many is a prediction. A state's shares are as the DFT code divides it among the atoms, and another division would give other shares.", "zero_of_the_shifts": "The blank only adds HfO₂ to HfO₂, which should shift nothing, yet its vacuum step lies 0.26 ± 0.05 V from that of the stack with no layer, for an unknown cause. So the zero of these shifts is unsure by about that much, and those from the blank were mostly more negative than the measured ones.", "threshold_shift_of_all_cells_V": {"mean": -0.549, "standard_error": 0.076, "cells": 127, "mean_from_the_stack_with_no_layer": -0.278}, "r2SCAN": {"vacuum_step_hafnia_less_silica_eV": -0.586, "slab_gap_eV": 2.673, "highest_filled_state_shares": {"O": 0.94, "Si": 0.03, "Hf": 0.02, "Sr": 0.01, "In": 0.0}, "lowest_empty_state_shares": {"O": 0.53, "Si": 0.03, "Hf": 0.02, "Sr": 0.01, "In": 0.42}, "threshold_shift_V": 0.039, "largest_force_left_eV_per_angstrom": 0.067, "dopants": {"In": {"effective_coordination_number": 4.13, "oxygen_bond_angstrom": 2.105, "share_of_its_oxygens_on_Si": 0.45, "share_of_its_oxygens_on_Hf": 0.5}, "Sr": {"effective_coordination_number": 5.3, "oxygen_bond_angstrom": 2.551, "share_of_its_oxygens_on_Si": 0.67, "share_of_its_oxygens_on_Hf": 0.33}}, "Si_O_Si_bridges": 43, "oxygens_on_one_Si": 10, "O_O_bonds": 0}, "structure_from_the_learned_potentials": {"cell_angstrom": [10.5, 10.5, 29.0], "elements": "O O Si Si O O O O O Si O O O Si Si Si O O Si O Si O O Si O Si O Si O O O O O O O Si Si O Si O Si Si Si O O O Si Si O Si O O O O Si O O Si O O O O O O Si O O O O O Si O Hf O O O O Hf Hf Hf O O O O O Hf O Hf O Hf O O O O Hf Hf O O Hf O O O Hf Hf Hf O O O O Hf O O Hf O O Hf Hf O O O O O O O O Hf O Hf O O O O Hf O O O Hf Hf O Hf O O Hf O O O Sr In Sr O In O O O O In In In O O O In O", "tags": "0101110001010011111010110011101101100000001000010100000110111011010100112212122211112121211122221212111212221122211211221221111211121221222112121111111111111111111", "positions_angstrom": [[4.548, 9.423, 6.29], [9.833, 3.67, 9.299], [1.286, 8.733, 8.899], [1.182, 1.82, 10.04], [4.94, 2.476, 13.622], [2.625, 1.011, 10.365], [8.358, 1.677, 8.46], [8.595, 7.397, 7.753], [8.01, 4.345, 7.565], [4.391, 7.266, 10.12], [7.079, 8.586, 5.8], [10.486, 1.536, 11.04], [4.397, 6.359, 8.677], [4.321, 5.8, 7.18], [5.681, 10.168, 10.701], [1.191, 10.317, 14.692], [8.782, 8.425, 10.052], [5.212, 8.088, 13.629], [9.92, 4.708, 10.572], [0.946, 1.65, 8.442], [9.379, 7.243, 9.155], [2.76, 8.645, 8.211], [5.956, 0.934, 9.682], [5.318, 2.017, 12.128], [8.089, 6.135, 5.574], [7.242, 4.876, 6.22], [7.162, 9.905, 11.322], [3.416, 2.364, 9.884], [4.911, 0.443, 11.899], [6.336, 0.711, 5.318], [4.941, 8.844, 10.071], [2.903, 7.059, 10.676], [6.229, 2.314, 7.357], [2.554, 10.179, 15.669], [2.661, 5.554, 12.9], [0.662, 1.818, 6.831], [0.393, 9.435, 6.224], [3.767, 2.085, 8.292], [6.037, 2.273, 5.76], [2.039, 2.406, 6.255], [8.977, 3.139, 8.029], [6.831, 1.205, 8.358], [0.749, 9.117, 11.979], [0.237, 0.528, 5.925], [6.647, 10.227, 7.737], [4.456, 2.57, 5.619], [3.451, 2.866, 6.874], [8.311, 8.804, 11.534], [1.895, 8.942, 5.782], [1.878, 6.3, 11.772], [9.952, 2.892, 6.746], [6.951, 3.549, 5.248], [3.434, 4.455, 7.156], [9.718, 8.455, 5.631], [8.378, 7.651, 6.166], [4.567, 2.914, 10.91], [2.055, 3.265, 10.015], [3.227, 8.516, 6.637], [9.62, 9.467, 12.24], [0.816, 5.326, 10.973], [0.904, 7.536, 12.242], [3.613, 6.975, 6.31], [6.403, 5.608, 13.473], [5.46, 6.665, 11.26], [6.135, 9.835, 6.239], [8.925, 5.898, 9.962], [0.512, 7.299, 9.075], [7.63, 7.624, 12.418], [0.296, 9.447, 7.837], [5.799, 5.492, 6.614], [6.1, 7.084, 12.812], [1.157, 9.391, 10.394], [1.497, 0.143, 22.222], [5.332, 8.898, 21.743], [7.818, 6.909, 16.283], [0.128, 0.147, 23.695], [1.272, 7.152, 20.202], [9.334, 1.893, 23.322], [1.496, 7.144, 22.221], [9.334, 8.892, 23.325], [3.836, 3.638, 19.896], [1.281, 5.678, 18.056], [3.987, 0.077, 19.682], [8.824, 3.795, 16.342], [5.377, 7.146, 23.701], [7.701, 6.946, 18.273], [8.189, 0.143, 23.751], [5.023, 5.311, 19.575], [2.609, 1.893, 21.939], [0.017, 5.609, 19.556], [6.326, 1.83, 18.037], [0.996, 1.599, 17.91], [0.129, 7.146, 23.696], [8.188, 3.644, 23.749], [4.081, 8.892, 23.326], [6.745, 7.144, 22.227], [3.526, 7.153, 15.971], [0.081, 5.399, 21.738], [2.718, 0.1, 18.037], [7.857, 1.894, 21.939], [6.965, 8.947, 18.223], [9.484, 7.476, 19.076], [7.461, 3.626, 17.991], [1.496, 3.644, 22.222], [5.293, 8.938, 19.497], [8.188, 7.143, 23.752], [5.377, 0.145, 23.7], [7.858, 5.394, 21.938], [3.593, 1.958, 17.982], [4.981, 1.939, 19.608], [7.859, 8.893, 21.939], [5.377, 3.645, 23.701], [4.081, 5.393, 23.327], [0.934, 3.64, 19.832], [8.733, 2.307, 18.952], [4.082, 1.892, 23.328], [7.755, 0.368, 18.402], [6.519, 7.118, 20.064], [0.082, 8.898, 21.739], [5.331, 5.398, 21.744], [4.073, 7.222, 19.392], [0.128, 3.645, 23.694], [2.936, 3.644, 23.749], [1.59, 8.813, 18.093], [9.389, 10.376, 19.495], [10.475, 1.699, 19.628], [6.415, 3.637, 19.991], [6.746, 0.142, 22.228], [6.49, 0.203, 20.117], [8.746, 5.099, 18.812], [6.349, 5.389, 18.042], [2.937, 0.143, 23.75], [2.822, 7.081, 17.783], [0.081, 1.898, 21.737], [2.61, 8.894, 21.935], [1.386, 0.166, 20.062], [9.333, 5.393, 23.324], [6.745, 3.644, 22.227], [5.33, 1.899, 21.743], [2.387, 3.67, 18.151], [4.23, 9.212, 17.617], [2.936, 7.143, 23.749], [0.3, 8.88, 19.63], [2.609, 5.394, 21.937], [3.739, 5.145, 17.869], [6.323, 10.243, 15.405], [6.786, 4.624, 11.021], [8.915, 1.983, 12.234], [3.545, 4.763, 14.873], [8.751, 0.813, 16.738], [8.566, 10.088, 15.086], [1.76, 3.629, 16.289], [0.609, 1.331, 14.638], [8.198, 1.369, 14.026], [1.568, 9.936, 13.107], [4.501, 8.961, 15.428], [7.458, 5.195, 15.288], [10.441, 2.469, 16.174], [9.08, 4.052, 11.786], [10.458, 9.33, 15.158], [6.256, 3.641, 16.022], [6.348, 1.81, 15.064], [6.872, 2.384, 11.806]]}, "structure_after_r2SCAN": {"cell_angstrom": [10.5, 10.5, 29.0], "elements": "O O Si Si O O O O O Si O O O Si Si Si O O Si O Si O O Si O Si O Si O O O O O O O Si Si O Si O Si Si Si O O O Si Si O Si O O O O Si O O Si O O O O O O Si O O O O O Si O Hf O O O O Hf Hf Hf O O O O O Hf O Hf O Hf O O O O Hf Hf O O Hf O O O Hf Hf Hf O O O O Hf O O Hf O O Hf Hf O O O O O O O O Hf O Hf O O O O Hf O O O Hf Hf O Hf O O Hf O O O Sr In Sr O In O O O O In In In O O O In O", "tags": "0101110001010011111010110011101101100000001000010100000110111011010100112212122211112121211122221212111212221122211211221221111211121221222112121111111111111111111", "positions_angstrom": [[4.548, 9.423, 6.29], [9.791, 3.69, 9.315], [1.286, 8.733, 8.899], [1.222, 1.814, 10.028], [5.038, 2.563, 13.546], [2.663, 1.02, 10.356], [8.358, 1.677, 8.46], [8.595, 7.397, 7.753], [8.01, 4.345, 7.565], [4.379, 7.332, 10.051], [7.079, 8.586, 5.8], [10.507, 1.537, 10.986], [4.397, 6.359, 8.677], [4.321, 5.8, 7.18], [5.663, 10.209, 10.682], [1.219, 10.482, 14.42], [8.824, 8.507, 9.972], [5.225, 8.226, 13.276], [9.935, 4.754, 10.564], [0.946, 1.65, 8.442], [9.389, 7.27, 9.141], [2.76, 8.645, 8.211], [5.91, 0.963, 9.644], [5.402, 2.086, 12.063], [8.089, 6.135, 5.574], [7.242, 4.876, 6.22], [7.162, 9.928, 11.231], [3.436, 2.382, 9.878], [4.953, 0.511, 11.891], [6.336, 0.711, 5.318], [4.907, 8.912, 10.022], [2.888, 7.152, 10.596], [6.229, 2.314, 7.357], [2.59, 10.485, 15.37], [2.785, 5.593, 12.736], [0.662, 1.818, 6.831], [0.393, 9.435, 6.224], [3.767, 2.085, 8.292], [6.037, 2.273, 5.76], [2.039, 2.406, 6.255], [8.977, 3.139, 8.029], [6.831, 1.205, 8.358], [0.756, 9.106, 11.909], [0.237, 0.528, 5.925], [6.647, 10.227, 7.737], [4.456, 2.57, 5.619], [3.451, 2.866, 6.874], [8.335, 8.864, 11.446], [1.895, 8.942, 5.782], [1.911, 6.329, 11.684], [9.952, 2.892, 6.746], [6.951, 3.549, 5.248], [3.434, 4.455, 7.156], [9.718, 8.455, 5.631], [8.378, 7.651, 6.166], [4.592, 2.965, 10.861], [2.067, 3.268, 9.994], [3.227, 8.516, 6.637], [9.637, 9.483, 12.193], [0.86, 5.335, 10.896], [0.886, 7.524, 12.168], [3.613, 6.975, 6.31], [6.391, 5.677, 13.249], [5.51, 6.699, 11.074], [6.135, 9.835, 6.239], [8.934, 5.942, 9.961], [0.512, 7.299, 9.075], [7.69, 7.641, 12.282], [0.296, 9.447, 7.837], [5.799, 5.492, 6.614], [6.132, 7.149, 12.591], [1.149, 9.427, 10.346], [1.569, 0.34, 21.676], [5.404, 9.094, 21.197], [8.004, 7.178, 15.753], [0.2, 0.344, 23.149], [1.356, 7.34, 19.644], [9.406, 2.09, 22.777], [1.568, 7.34, 21.675], [9.406, 9.088, 22.779], [3.918, 3.84, 19.376], [1.328, 5.819, 17.527], [4.059, 0.285, 19.207], [9.035, 4.012, 15.868], [5.449, 7.343, 23.155], [7.782, 7.167, 17.748], [8.26, 0.34, 23.205], [5.104, 5.534, 19.041], [2.681, 2.09, 21.393], [0.082, 5.801, 19.034], [6.388, 1.991, 17.457], [1.06, 1.812, 17.401], [0.201, 7.343, 23.15], [8.26, 3.841, 23.204], [4.153, 9.089, 22.78], [6.817, 7.34, 21.681], [3.52, 7.371, 15.532], [0.153, 5.596, 21.192], [2.752, 0.309, 17.571], [7.929, 2.09, 21.393], [7.047, 9.133, 17.74], [9.565, 7.664, 18.544], [7.552, 3.839, 17.522], [1.568, 3.84, 21.676], [5.348, 9.13, 18.987], [8.26, 7.339, 23.206], [5.449, 0.342, 23.154], [7.929, 5.591, 21.392], [3.67, 2.148, 17.484], [5.047, 2.123, 19.075], [7.931, 9.09, 21.393], [5.449, 3.842, 23.155], [4.153, 5.59, 22.781], [1.006, 3.831, 19.324], [8.783, 2.498, 18.475], [4.154, 2.089, 22.782], [7.834, 0.546, 17.942], [6.583, 7.305, 19.534], [0.154, 9.095, 21.193], [5.403, 5.595, 21.198], [4.126, 7.41, 18.915], [0.2, 3.842, 23.148], [3.008, 3.841, 23.204], [1.644, 9.006, 17.584], [9.464, 10.574, 19.02], [10.532, 1.898, 19.109], [6.49, 3.828, 19.424], [6.818, 0.339, 21.682], [6.54, 0.423, 19.591], [8.803, 5.311, 18.309], [6.428, 5.633, 17.5], [3.008, 0.34, 23.204], [2.831, 7.267, 17.33], [0.153, 2.095, 21.191], [2.682, 9.091, 21.389], [1.461, 0.364, 19.51], [9.405, 5.59, 22.778], [6.817, 3.841, 21.681], [5.402, 2.096, 21.197], [2.468, 3.867, 17.674], [4.28, 9.395, 17.185], [3.008, 7.34, 23.203], [0.357, 9.071, 19.104], [2.681, 5.591, 21.391], [3.816, 5.348, 17.358], [6.362, 10.273, 15.14], [6.798, 4.653, 10.828], [8.995, 2.067, 12.187], [3.9, 4.859, 14.617], [8.804, 0.968, 16.296], [8.574, 10.017, 14.823], [1.952, 3.777, 15.786], [0.579, 1.46, 14.129], [8.121, 1.269, 13.766], [1.667, 9.937, 12.926], [4.544, 9.136, 15.048], [7.731, 5.364, 14.849], [10.623, 2.706, 15.653], [9.115, 4.147, 11.813], [10.545, 9.49, 14.977], [6.488, 3.845, 15.629], [6.461, 1.866, 14.981], [6.93, 2.457, 11.643]]}, "run_times": ["melt and quench of 2 cells with the learned potential PET-MAD, 64 runs (163 atoms): 2,027 to 4,912 s each on 4 vCPUs (AMD EPYC, Intel Xeon).", "r²SCAN relaxation, 127 runs (163 atoms): 136 to 1,043 s each on 16 vCPUs (AMD EPYC, Intel Xeon).", "HSE06 single point, 4 runs (163 atoms): 420 to 833 s each on 16 vCPUs (AMD EPYC, Intel Xeon)."]}